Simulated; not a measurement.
{"formula": "Eu2HI2F", "space_group": "P-4m2", "property": "magnetic ground state among collinear orders", "method": {"name": "r²SCAN+rVV10", "program": "dft", "known_error": "On compounds whose moments are Eu's in our tests, it told rightly whether a magnet has a net moment or is an antiferromagnet in 40 of 65, gave a net moment to 25 of the 51 antiferromagnets, and gave moments to all 6 that have no magnetic order. Its competing phases and elements may have used any of our builds. Put on one zero, their energies agreed within 0.13 meV per atom in nine of ten, but about one magnetic run in fifty ended in another state."}, "notes": ["The moments are spins alone, and a site's is that within a sphere whose radius is about 0.4 of its atom's shortest bond.", "The values with spin–orbit coupling rest on a further run, with no atom moved and the spins started along c. All the others leave it out.", "r²SCAN can make the volume of a compound of divalent Eu 5% too small.", "r²SCAN puts europium's filled 4f states too high, so the real gap may be much wider than r²SCAN's.", "With spin–orbit coupling a gap in r²SCAN+rVV10 is usually too narrow, so it needn't be nearer the real one than the gap without."], "caution": "Some of these results are doubtful; see the notes after them.", "structure": {"cell": {"a": 4.209, "c": 8.542}, "sites": [["Eu", "2g", 0, 0.5, 0.152], ["H", "1a", 0, 0, 0], ["I", "2g", 0, 0.5, 0.6698], ["F", "1b", 0.5, 0.5, 0]], "relaxed_in": "r²SCAN+rVV10", "starting_structure": "a calculated one from the Open Quantum Materials Database"}, "values": {"magnetic_order": "ferromagnetic", "kind_of_order_is_decided_in_this_method": true, "net_moment_μB_per_formula_unit": 14.0, "magnetisation_T": 1.08, "site_moments_μB": {"Eu": 6.74}, "with_spin_orbit": {"sizes_of_spin_moments_μB": {"Eu": 6.71}, "net_spin_moment_μB_per_formula_unit": 13.96}, "without_it_on_the_same_k_points": {"sizes_of_spin_moments_μB": {"Eu": 6.74}, "net_spin_moment_μB_per_formula_unit": 14.0}, "list_of_orders": [{"order": "parallel spins", "energy_meV_per_magnetic_atom": 0}, {"order": "spins opposed in none of the Eu–Eu pairs at 3.95 Å, none at 4.21 Å and all at 6.65 Å", "energy_meV_per_magnetic_atom": 0.7}, {"order": "spins opposed in 1/4 of the Eu–Eu pairs at 3.95 Å, half at 4.21 Å and 1/4 at 6.65 Å", "energy_meV_per_magnetic_atom": 2.3}, {"order": "spins opposed in half of the Eu–Eu pairs at 3.95 Å, half at 4.21 Å and half at 6.65 Å", "energy_meV_per_magnetic_atom": 3.1}, {"order": "spins opposed in all of the Eu–Eu pairs at 3.95 Å, none at 4.21 Å and none at 6.65 Å", "energy_meV_per_magnetic_atom": 5.0}]}, "ground_state": {"method": "r²SCAN+rVV10", "program": "dft", "energy_above_hull_meV_per_atom": 2}, "notes_on_the_results": {"notes": ["By their coarse meshes of k-points, the list's energies can be several meV off.", "This is the lowest state found from eight collinear starts. The list's distances and energies, per Eu, are from rougher runs with fewer k-points, on the structure relaxed from parallel spins. With the full k-points, and relaxed only where that promised a gain, the best other state lies 0.7 meV per Eu higher. The list leaves out further states, from +3.7 up."]}}